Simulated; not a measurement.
{"formula": "RhIr4", "space_group": "R-3m", "property": "relaxed structure and formation energy", "method": {"name": "r²SCAN", "program": "dft", "known_error": "On alloys and other crystals with few anions or none in our tests, it missed measured formation enthalpies by 0.05 eV per atom and volumes by 1.5% on average. Its competing phases and elements may have used any of our builds. Put on one zero, their energies agreed within 0.13 meV per atom in nine of ten, but about one magnetic run in fifty ended in another state."}, "notes": ["A learned potential took the relaxation's first steps, and DFT finished it. No distortion of lower symmetry was looked for, except any that an order of spins or orbitals brings, so the crystal may be unstable against one.", "The values with spin–orbit coupling rest on a further run, with no atom moved. All the others leave it out.", "The hull is built from a list of measured and predicted phases of these elements, in the same method. Most of those were relaxed by a learned potential and then loosely by DFT, which in a few left the potential's cell as it was.", "In our tests the cohesive energies of 22 transition metals missed by 0.4 eV per atom on average, and a compound carries its elements' errors in proportion.", "The states at the Fermi level are averaged over about 0.1 eV.", "A label such as Ir1 counts that element's sites, in the structure's order.", "The formation energy is relative to fcc Rh and fcc Ir."], "structure": {"cell": {"a": 2.712, "c": 33.219}, "sites": [["Rh", "3a", 0, 0, 0], ["Ir", "6c", 0, 0, 0.2001], ["Ir", "6c", 0, 0, 0.3999]], "relaxed_in": "r²SCAN", "before_relaxation": {"source": "a calculated one from the Alexandria database", "space_group": "R-3m", "cell": {"a": 2.734, "c": 33.523}, "sites": [["Rh", "3a", 0, 0, 0], ["Ir", "6c", 0, 0, 0.2001], ["Ir", "6c", 0, 0, 0.4]]}}, "values": {"formation_energy_eV_per_atom": -0.009, "energy_above_hull_meV_per_atom": 9, "cohesive_energy_eV_per_atom": 6.8, "band_gap_eV": 0.0, "states_at_fermi_level_per_eV_per_atom": 1.01, "unenhanced_sommerfeld_coefficient_mJ_per_K2_per_mol_of_atoms": 2.38, "density_g_per_cm3": 20.52, "volume_Å3_per_atom": 14.11, "magnetic_order": "none", "formation_energy_with_spin_orbit_eV_per_atom": -0.014, "band_gap_with_spin_orbit_eV": 0.0, "states_at_fermi_level_with_spin_orbit_per_eV_per_atom": 1.0, "dimensions_of_bonding": 3, "is_polar": false, "nearest_neighbours_Å": {"Ir–Ir": 2.71, "Rh–Ir": 2.71}, "neighbours": {"Rh": "6 Ir at 2.71 Å and 6 Rh at 2.71 Å [cuboctahedron]", "Ir1": "12 Ir (9 at 2.71 and 3 at 2.72 Å) [cuboctahedron]", "Ir2": "3 Rh at 2.71 Å and 9 Ir at 2.71 Å [cuboctahedron]"}, "lowest_mixture_of_other_formulas": [{"formula": "RhIr8", "space_group": "I4/mmm", "share_of_atoms": 0.6, "formation_energy_eV_per_atom": -0.012, "structure_is_from": "Alexandria"}, {"formula": "RhIr2", "space_group": "Immm", "share_of_atoms": 0.4, "formation_energy_eV_per_atom": -0.027, "structure_is_from": "Alexandria"}], "energy_above_that_mixture_meV_per_atom": 9}, "notes_on_the_results": {"notes": ["Another structure of this formula, one from Alexandria in space group I4/m, lies 7 meV per atom below the crystal. That structure has a formation energy of −0.016 eV per atom and 14.1 Å³ per atom, and is listed with 5 atoms in its primitive cell. On its own mesh of k-points, that structure's gap is zero in r²SCAN.", "No lower state came from starting with parallel or opposed spins."]}, "run_times": {"relaxation_and_ground_state": ["The learned potential PET-MAD, first guess at the structure, which DFT may not use (5 atoms): 13 s on 4 vCPUs (AMD EPYC).", "r²SCAN single point, 14 runs: from 6 s (5 atoms, 578 k-points, light settings) to 19 s (5 atoms, 675 k-points, spin-polarised, light settings) on 4 vCPUs, summing to 2.8 min.", "r²SCAN single point, 3 runs (10 atoms, 392 k-points, spin-polarised, light settings): 12 to 14 s each on 16 vCPUs (AMD EPYC), summing to 39 s.", "r²SCAN relaxation (5 atoms, 675 k-points, 5 steps): 14 s on 4 vCPUs (AMD EPYC).", "r²SCAN relaxation (5 atoms, 1,568 k-points, 4 steps): 9 s on 16 vCPUs (AMD EPYC).", "r²SCAN single point with band energies (5 atoms, 675 k-points, bands at 315 k-points): 21 s on 4 vCPUs (AMD EPYC).", "r²SCAN single point with density of states (5 atoms, 289 k-points, 2,312-point k-mesh for the density of states): 28 s on 4 vCPUs (Intel Xeon).", "r²SCAN+SOC single point with density of states (5 atoms, 289 k-points, 2,312-point k-mesh for the density of states): 10 s on 16 vCPUs (AMD EPYC).", "Together these used 32 vCPU-minutes."]}}